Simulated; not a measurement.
{"formula": "Ag2PtI6", "space_group": "P-31m", "property": "relaxed structure and formation energy", "method": {"name": "r²SCAN+rVV10", "program": "our DFT code", "known_error": "On layered crystals in our tests, it missed measured formation enthalpies by 0.08 eV per atom and volumes by 1.9% on average. Its competing phases and elements may have used any of our builds. Put on one zero, their energies agreed within 0.13 meV per atom in nine of ten, but about one magnetic run in fifty ended in another state."}, "notes": ["A learned potential took the relaxation's first steps, and DFT finished it. No distortion of lower symmetry was looked for, except any that an order of spins or orbitals brings, so the crystal may be unstable against one.", "The values with spin–orbit coupling rest on a further run, with no atom moved. All the others leave it out. In our tests on six compounds, our DFT code and VASP differed by 0.01 eV per atom on average in the coupling's effect on the formation energy.", "The hull is built from a list of measured and predicted phases of these elements, in the same method. Most of those were relaxed by a learned potential and then loosely by DFT, which in a few left the potential's cell as it was.", "In our tests the cohesive energies of 22 transition metals missed by 0.4 eV per atom on average, and a compound carries its elements' errors in proportion.", "The formation energy is relative to fcc Ag, fcc Pt and solid I₂.", "Our list of phases has no other structure of this formula, so none was compared.", "r²SCAN+rVV10 puts Cu's and Ag's filled d levels too high, so such a compound's gap is typically 1 to 2 eV too narrow, and can close."], "caution": "Some of these results are doubtful; see the notes after them.", "values": {"formation_energy_eV_per_atom": -0.205, "energy_above_hull_meV_per_atom": 7, "cohesive_energy_eV_per_atom": 2.56, "band_gap_eV": 0.59, "gap_is_direct": false, "least_direct_gap_eV": 0.68, "density_g_per_cm3": 6.28, "volume_Å3_per_atom": 34.46, "magnetic_order": "none", "formation_energy_with_spin_orbit_eV_per_atom": -0.191, "band_gap_with_spin_orbit_eV": 0.5, "least_direct_gap_with_spin_orbit_eV": 0.71, "dimensions_of_bonding": 2, "is_polar": false, "nearest_neighbours_Å": {"Pt–I": 2.7, "Ag–I": 3.0}, "neighbours": {"Ag": "6 I at 3.00 Å [AgI₆ octahedron, angles 80 to 95°]", "Pt": "6 I at 2.70 Å [PtI₆ octahedron]", "I": "1 Pt at 2.70 Å and 2 Ag at 3.00 Å"}, "lowest_mixture_of_other_formulas": [{"formula": "PtI4", "space_group": "Pbca", "share_of_atoms": 0.556, "formation_energy_eV_per_atom": -0.167, "structure_is_from": "the Materials Project"}, {"formula": "AgI", "space_group": "P6_3mc", "share_of_atoms": 0.444, "formation_energy_eV_per_atom": -0.269, "structure_is_from": "the Materials Project"}], "energy_above_that_mixture_meV_per_atom": 7}, "structure": {"cell": {"a": 7.253, "c": 6.808}, "sites": [["Ag", "2c", "1/3", "2/3", 0], ["Pt", "1a", 0, 0, 0], ["I", "6k", 0.3, 0, 0.2335]], "relaxed_in": "r²SCAN+rVV10", "before_relaxation": {"source": "a calculated one, made by putting other elements into a structure from the Materials Project or the Crystallography Open Database and relaxing it with the learned potential PET-OMat", "space_group": "P-31m", "cell": {"a": 7.424, "c": 7.342}, "sites": [["Ag", "2c", "1/3", "2/3", 0], ["Pt", "1a", 0, 0, 0], ["I", "6k", 0.2965, 0, 0.2145]]}}, "notes_on_the_results": {"notes": ["With a gap as narrow as this crystal's, r²SCAN+rVV10 can put the wrong valley lowest, as it does in Ge.", "Through its 6 I, Ag shares edges with 3 Ag and 3 Pt. Through its 6 I, Pt shares edges with 6 Ag.", "The strongest bonds, judged by their lengths, form layers, and the shortest contact between those is I–I at 4.23 Å.", "No lower state came from starting with parallel or opposed spins.", "The band gap is indirect, from M to L. The least direct gap lies at M."]}, "run_times": {"relaxation_and_ground_state": ["Our DFT code, r²SCAN+rVV10 single point, 5 runs (9 atoms): from 9 s (4×4×4 k-mesh, light settings) to 36 s (4×4×4 k-mesh, spin-polarised) on 4 vCPUs (Intel Xeon), summing to 1.9 min.", "Our DFT code, r²SCAN+rVV10 relaxation, 2 runs (9 atoms): 11 s (4×4×4 k-mesh, 7 steps) and 15 s (150 k-points, 2 steps) on 16 vCPUs.", "Our DFT code, r²SCAN+rVV10 single point with band energies, 2 runs (9 atoms, 96 k-points): 7 s (bands at 57 k-points) and 10 s (bands at 67 k-points) on 16 vCPUs.", "Our DFT code, r²SCAN+rVV10+SOC single point with band energies (9 atoms, 4×4×4 k-mesh, bands at 9 k-points): 9 s on 16 vCPUs (Intel Xeon).", "Our DFT code, r²SCAN+rVV10+SOC single point with band energies (9 atoms, 4×4×4 k-mesh, with a search for the band edges over many further k-points): 22 s on 16 vCPUs (Intel Xeon).", "Together these used 27 vCPU-minutes."]}}